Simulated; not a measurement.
{"formula": "Mg2Co3Cu", "space_group": "R-3m", "property": "magnetic ground state among collinear orders", "method": {"name": "r²SCAN", "program": "dft", "known_error": "On metals of V to Ni other than oxides and halides in our tests, it told rightly whether a magnet has a net moment or is an antiferromagnet in 82 of 96, made strong magnets' net moments 14% too large on average, and gave moments to 13 of 22 that have no magnetic order. Its competing phases and elements may have used any of our builds. Put on one zero, their energies agreed within 0.13 meV per atom in nine of ten, but about one magnetic run in fifty ended in another state."}, "notes": ["The moments are spins alone, and a site's is that within a sphere whose radius is about 0.4 of its atom's shortest bond.", "Moments that are too large can reverse the polarisation's sign, as they do in iron.", "r²SCAN puts the magnetic metals Cr, Fe and Co too low in energy beside many of their compounds, so one that has been made can seem unstable, most of all where that element is among its competing phases.", "In our tests r²SCAN made most magnetic metals' net moments too large, a few by over half. A weak moment can be several times too large, and even a large one may not be real."], "caution": "Some of these results are doubtful; see the notes after them.", "values": {"magnetic_order": "ferromagnetic", "kind_of_order_is_decided_in_this_method": false, "net_moment_μB_per_formula_unit": 4.43, "magnetisation_T": 0.64, "site_moments_μB": {"Mg": -0.08, "Co": 1.73}, "spin_polarisation_at_fermi_level_percent": -48, "list_of_orders": [{"order": "spins opposed in none of the Co–Co pairs at 2.38 Å and half at 4.35 Å", "energy_meV_per_magnetic_atom": -1.8}, {"order": "parallel spins", "energy_meV_per_magnetic_atom": 0}, {"order": "spins opposed in none of the Co–Co pairs at 2.38 Å and all at 4.35 Å", "energy_meV_per_magnetic_atom": 18.4}, {"order": "spins opposed in 1/3 of the Co–Co pairs at 2.38 Å and 1/3 at 4.35 Å", "energy_meV_per_magnetic_atom": 110}]}, "structure": {"cell": {"a": 4.754, "c": 12.382}, "sites": [["Mg", "6c", 0, 0, 0.3762], ["Co", "9d", 0.5, 0, 0.5], ["Cu", "3a", 0, 0, 0]], "relaxed_in": "r²SCAN", "starting_structure": "a calculated one from the Alexandria database"}, "ground_state": {"method": "r²SCAN", "program": "dft", "energy_above_hull_meV_per_atom": 71}, "notes_on_the_results": {"notes": ["By their coarse meshes of k-points, the list's energies can be several meV off.", "The polarisation is averaged over about 0.1 eV, and is negative since it favours the minority spin.", "The magnetic order is undecided, since the lowest states are too close to rank with confidence. One of them has opposed spins and no net moment, and the values are for another.", "This is the lowest state found from ten collinear starts. The list's distances and energies, per Co, are from rougher runs with fewer k-points, on the structure relaxed from parallel spins. With the two compared states relaxed and with the full k-points, the best other state lies 0.5 meV per Co higher. The best other state turns over less often than the simplest orders do, as with two layers up and two down, or unevenly, as with one spin in four. Against parallel spins, the lowest of the simplest lies at +17.6 meV per Co with the full k-points. The list leaves out further states, from +117 up."]}}